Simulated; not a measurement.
{"formula": "Mn4Cu2Ga2N", "space_group": "P4/mmm", "property": "magnetic ground state among collinear orders", "method": {"name": "r²SCAN", "program": "dft", "known_error": "On metals of V to Ni other than oxides and halides in our tests, it told rightly whether a magnet has a net moment or is an antiferromagnet in 82 of 96, made strong magnets' net moments 14% too large on average, and gave moments to 13 of 22 that have no magnetic order. Its competing phases and elements may have used any of our builds. Put on one zero, their energies agreed within 0.13 meV per atom in nine of ten, but about one magnetic run in fifty ended in another state."}, "notes": ["The moments are spins alone, and a site's is that within a sphere whose radius is about 0.4 of its atom's shortest bond.", "A label such as Mn1 counts that element's sites, in the structure's order.", "Plain r²SCAN's moments in the antiferromagnetic metals that we tested were about right where the measured ones are large, but 1 to 2 μB too high where those are about 2 μB or less. Plain r²SCAN also gives moments, small or large, to many metals that have no magnetic order.", "r²SCAN's large moments on Mn made several metals' volumes over 5% too large in our tests."], "caution": "Some of these results are doubtful; see the notes after them.", "values": {"magnetic_order": "antiferromagnetic", "kind_of_order_is_decided_in_this_method": true, "net_moment_μB_per_formula_unit": 0.0, "site_moments_μB": {"Mn1": [2.92, -2.92], "Mn2": [3.34, -3.34]}, "list_of_orders": [{"order": "the ground state's order (spins opposed in half of the Mn1–Mn1 pairs at 2.75 Å, half of the Mn1–Mn2 pairs at 2.80 Å, none of the Mn2–Mn2 pairs at 3.45 Å, all of the bridged Mn1–Mn1 pairs at 3.89 Å and none of the Mn2–Mn2 pairs at 4.02 Å)", "energy_meV_per_magnetic_atom": -50}, {"order": "spins opposed in all of the Mn1–Mn1 pairs at 2.75 Å, half of the Mn1–Mn2 pairs at 2.80 Å, all of the Mn2–Mn2 pairs at 3.45 Å, none of the bridged Mn1–Mn1 pairs at 3.89 Å and all of the Mn2–Mn2 pairs at 4.02 Å", "energy_meV_per_magnetic_atom": -43}, {"order": "spins opposed in none of the Mn1–Mn1 pairs at 2.75 Å, all of the Mn1–Mn2 pairs at 2.80 Å, none of the Mn2–Mn2 pairs at 3.45 Å, none of the bridged Mn1–Mn1 pairs at 3.89 Å and none of the Mn2–Mn2 pairs at 4.02 Å", "energy_meV_per_magnetic_atom": -39}, {"order": "spins opposed in half of the Mn1–Mn1 pairs at 2.75 Å, half of the Mn1–Mn2 pairs at 2.80 Å, none of the Mn2–Mn2 pairs at 3.45 Å, all of the bridged Mn1–Mn1 pairs at 3.89 Å and all of the Mn2–Mn2 pairs at 4.02 Å", "energy_meV_per_magnetic_atom": -37}, {"order": "parallel spins", "energy_meV_per_magnetic_atom": 0}]}, "structure": {"cell": {"a": 3.904, "c": 7.549}, "sites": [["Mn", "2e", 0, 0.5, 0.5], ["Mn", "2g", 0, 0, 0.229], ["Cu", "2f", 0, 0.5, 0], ["Ga", "2h", 0.5, 0.5, 0.2275], ["N", "1b", 0, 0, 0.5]], "relaxed_in": "r²SCAN", "starting_structure": "a calculated one, made by putting other elements into a structure from the Materials Project or the Crystallography Open Database and relaxing it with the learned potential PET-OMat"}, "ground_state": {"method": "r²SCAN", "program": "dft", "energy_above_hull_meV_per_atom": 38}, "notes_on_the_results": {"notes": ["By their coarse meshes of k-points, the list's energies can be several meV off.", "Spins are opposed in half of the Mn1–Mn1 pairs at 2.76 Å and in half of the Mn1–Mn2 pairs at 2.83 Å. The spins form (110) layers 1.4 Å apart, two up and two down. The pairs that N bridges at over 140° are Mn–N–Mn at 3.90 Å (180°), all opposed; and Mn–N–Mn at 4.09 Å (180°), all parallel.", "This is the lowest state found from 12 collinear starts. The list's distances and energies, per Mn, are from rougher runs with fewer k-points, on the structure relaxed from parallel spins. With the two compared states relaxed and with the full k-points, this state lies 65 meV per Mn below parallel spins. The list leaves out further states, from −35 up.", "In its magnetic order, a distortion strains the crystal by up to 0.8% and shifts atoms by up to 0.05 Å, which is averaged out in the structure that is given. Before that averaging, Mn1 has 2 N at 1.92 and 1.99 Å."]}}